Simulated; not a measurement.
{"formula": "RbHgF3", "space_group": "Pm-3m", "property": "barrier to an ion's migration", "of": {"ion": "F", "charge": -1, "mechanism": "interstitial", "path": "the easiest that leads in all three directions"}, "method": {"name": "r²SCAN in a supercell, on paths from nudged elastic bands in the learned potential PET-MAD", "program": "The DFT code, with UPET 0.3.1 and ASE 3.30 for the paths", "known_error": "For insulators' own interstitials we have compared only four barriers with measurements, and plain r²SCAN was 0.2 to 0.4 eV too low for F in three fluorites, and 0.06 for Ag in AgBr."}, "notes": ["The barrier is the least energy, above the lowest form of one isolated interstitial, at which the hops that were found join into one network in three directions. The energy to make the interstitial, its binding to other defects, and zero-point motion are left out.", "The supercell has 80 atoms and repeats every 12.8 Å, with the crystal's lattice held. The interstitial is made by adding F⁻, against a uniform background charge, so no polaron goes with it.", "The potential's own figures, the hops' lengths and the size corrections come from structures that the learned potential PET-MAD relaxed and DFT didn't. The potential was trained on r²SCAN, and has no notion of charge.", "Each energy has its own size correction, for the strain between the defect and its periodic copies, which the potential finds in a cell of 320 atoms.", "The search follows a limited number of forms and hops, and can miss a lower path.", "Fixed settings of the search for hops, unless a run says otherwise: BFGS relaxes the defect's forms to 0.015 eV/Å or for 150 steps, whichever comes first. Each hop is first relaxed halfway along, in up to 5 of the roomiest ways past the atoms in between. Only hops that may bear on a barrier, and a few more, get a band, by one of those ways. Another way gets one only if its middle lies below that band's top, so a lower way can be missed. A band starts with 5 to 9 images between its ends, and has springs of 1 eV/Å² and the improved tangent. FIRE moves it to 0.3 eV/Å or for 25 steps, and then, with its top image climbing and looser limits for the others, to 0.04 eV/Å or for 80 steps. A band that passes a resting place is split there. A top image that hasn't settled is then moved on its own, by BFGS. A hop is given up if its ends relax to other places, if over 0.12 eV/Å is left on its top image, or if an atom jumps over 2.2 Å between images. In a larger cell BFGS relaxes each form and saddle to 0.01 eV/Å or for 110 steps, with a saddle kept from moving along its unstable mode, or along its band if none is found. It counts as lost there if its fastest atom's distance to one of its 4 nearest neighbours changes by over 0.3 Å. Any band still running 120 minutes into the search is stopped, and so is any relaxation at 180 minutes.", "Fixed settings of the denser bands in PET-MAD: up to 12 hops that still have no saddle, and may decide the easiest path or the barrier that was asked for, get such bands from two starts, and keep the lower. Those have 7 to 35 images between their ends, whatever number the run has set, and springs of 5 eV/Å². FIRE moves them whole for up to 250 steps, and only then do their top images climb, by BFGS. They are given up 220 minutes into the search, and in this potential the search's other two limits on time are 180 minutes longer than usual.", "Fixed settings of DFT's correction of a hop: it takes up to 10 quasi-Newton steps, which start from the potential's force constants and move no atom over 0.2 Å. They end once the next is predicted to change the energy by under 0.02 eV, or 0.06 after the last that is allowed, and that change is added. A saddle whose first forces reach 0.15 eV/Å (rms) is also tested by a step off it, if any step is left.", "The values leave out spin–orbit coupling.", "The remaining notes are on the crystal's structure and ground state.", "A real form can lie above another if it is made at high pressure or temperature. DFT can also misrank two forms, as r²SCAN puts rutile above anatase, and hcp Co above bcc.", "The gap of a halide in r²SCAN is typically 25 to 35% too narrow, by our tests.", "With spin–orbit coupling a gap in r²SCAN is usually too narrow, so it needn't be nearer the real one than the gap without."], "caution": "Some of these results are doubtful; see the notes after them.", "structure": {"cell": {"a": 4.539}, "sites": [["Rb", "1a", 0, 0, 0], ["Hg", "1b", 0.5, 0.5, 0.5], ["F", "3c", 0, 0.5, 0.5]], "relaxed_in": "r²SCAN", "starting_structure": "a measured one from the Crystallography Open Database"}, "values": {"barrier_in_all_three_directions_eV": 0.25, "hops_calculated_in_DFT": [{"between": "two like forms of the interstitial", "only_turns_in_place": true, "atoms_move_by_Å": [1.88, 1.61], "saddle_above_the_lowest_form_eV": 0.25}], "neighbours_of_the_ion_that_moves_farthest": {"at_the_limiting_saddle": "2 Hg at 2.34 Å and 2 Rb at 2.54 to 2.94 Å", "nearest_other_atom_there": "F at 2.51 Å", "nearest_Hg_there_had_they_not_moved": "2.67 Å"}, "size_correction_in_the_barrier_eV": -0.03, "by_the_learned_potential_alone": {"barrier_in_all_three_directions_eV": 0.28, "energies_along_the_limiting_hop_without_size_correction_eV": [0.01, 0.18, 0.31, 0.28, 0.16, 0.05, 0.0], "limiting_hop_bows_by_Å": 0.3}}, "ground_state": {"method": "r²SCAN", "program": "dft", "energy_above_hull_meV_per_atom": 11, "magnetic_order": "none"}, "notes_on_the_results": {"notes": ["In PET-MAD the perfect supercell is slightly unstable: relaxed from small random shifts, its atoms end up to 0.37 Å from their sites, and its energy falls by 7.1 meV per atom, or 0.57 eV in all. The hops are those of the distorted supercell, with one of each kind standing for the rest.", "As the potential relaxes it, without DFT, the interstitial is a pair of F atoms 2.45 Å apart, in place of one on a site of F.", "The path also needs 1 other kind of hop, with a lower saddle, which this calculation left to the potential.", "On the potential's interstitial and saddle, r²SCAN found forces of 0.05 eV/Å (rms). Relaxing them in r²SCAN moved atoms by up to 0.11 Å. That took 1 step for the interstitial and 1 step for the saddle.", "Of 5 candidate hops, the potential has a finished band for 2. The search dropped 3 of the 5 beforehand, for lying over about 5 eV halfway or for sliding to another resting place. With no correction for the cell's size, it has the limiting hop's top at 0.31 eV. The lowest hop that this calculation left to the potential is one in which 3 atoms move together, by 1.34, 1.14 and 1.14 Å, with its top at 0.11 eV.", "The easiest path, which crosses the crystal in the bc plane, takes 0.08 eV, by a calculation that rests partly on structures which only the potential relaxed.", "In the supercell the potential has 0.11 eV for the saddle that limits its own easiest path, and on the same structures, with no atom moved, a second potential, PET-OMat, has 0.11 eV.", "The remaining notes are on the crystal's structure and ground state.", "The crystal lies 11 meV per atom above another structure of this formula, one built by analogy with a form of KCdF₃, in space group Pnma."]}, "run_times": {"this_property": ["The learned potential PET-MAD, relaxations and nudged elastic bands for an interstitial's hops, then single points of the smaller cell in PET-OMat (81 atoms, at least 2 paths, minima and saddles relaxed again with 321 atoms): 2.5 min on 16 vCPUs (AMD EPYC).", "The learned potential PET-MAD, finite-difference Hessian to precondition DFT's steps, 2 runs (81 atoms): 82 s to 1.8 min each on 4 vCPUs (AMD EPYC).", "r²SCAN single point, 4 runs (81 atoms, 1 k-point, charged cell): 29 to 33 s each on 4 vCPUs (AMD EPYC), summing to 2.1 min.", "Together these used 61 vCPU-minutes."]}}